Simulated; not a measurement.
{"formula": "Ag2Zn4Ga", "space_group": "C2/m", "property": "optical response and colour of a metal", "method": {"name": "r²SCAN", "program": "dft", "known_error": "In our tests on 21 metals, its reflectance near 633 nm missed the measured one by 4 percentage points in the median, but by 19 to 28 in copper, TiN and AuAl₂, and in an earlier test by 38 in VN."}, "notes": ["The spectrum is that of independent particles, without local fields or spin–orbit coupling. The free electrons' damping isn't calculated, but taken as 0.1 eV. The transitions between bands are smeared by 0.1 eV, and their lifetimes, which would smooth peaks and dips, are left out.", "A reflectance is a flat surface's at normal incidence, and the colour is that of its mirror reflection in daylight. They and ε are means over polarisations. The film is free-standing and has that mean ε, and the sunlight is AM1.5G. The sphere is far smaller than the wavelength, and a value for a range is a mean over photon energy.", "r²SCAN puts the filled d bands of Ag too high, so any transitions from them begin too low, in a true metal by some tenths of an eV.", "The lowest plasmon is taken as the first energy at which ε₁ rises through zero with an ε₂ under 2, or under 5 if that zero is sharp. The strongest peak of energy loss can lie far higher. Over 8 eV ε₁ often grazes zero, so the plasmon can be many eV wide, and another zero could have counted. Its energy hasn't been tested against measurement."], "structure": {"cell": {"a": 5.218, "b": 8.432, "c": 5.3, "beta": 105.79}, "sites": [["Ag", "2a", 0, 0, 0], ["Ag", "2d", 0, 0.5, 0.5], ["Zn", "8j", 0.2018, 0.2302, 0.7306], ["Ga", "2b", 0, 0.5, 0]], "relaxed_in": "r²SCAN", "starting_structure": "a calculated one from the Alexandria database"}, "values": {"unscreened_plasma_energy_of_free_electrons_eV": 6.95, "least_unscreened_plasma_energy_over_polarisations_eV": 6.76, "polarisation_of_plasmon_and_onset": "none, as they are those of the mean ε", "lowest_plasmon_eV": 11.55, "interband_onset_eV": null, "reflectance_percent": {"450 nm": 71, "550 nm": 70, "633 nm": 71, "650 nm": 71}, "permittivity_at_633_nm": {"ε1": -16, "ε2": 29}, "interband_ε2": {"0.5 eV": 52, "0.75 eV": 33, "1 eV": 30, "1.25 eV": 41, "1.5 eV": 40, "2 eV": 28, "3 eV": 13, "5 eV": 2.9}, "plasmonic_quality_−ε1/ε2_at_633_nm": 0.56, "colour_CIELAB": {"L*": 87, "a*": 1, "b*": -1, "C*": 1}, "sunlight_absorbed_by_an_opaque_piece_percent": 27, "daylight_through_a_10_nm_film_percent": 14, "width_of_hyperbolic_range_eV": 0.0, "absorption_of_a_small_sphere_in_water_um2_per_um3": {"400 to 700 nm": 9.7, "700 to 1350 nm": 3.4}, "mean_interband_ε2_from_800_to_2500_nm": 37}, "ground_state": {"method": "r²SCAN", "program": "dft", "energy_above_hull_meV_per_atom": 70, "magnetic_order": "none"}, "notes_on_the_results": {"notes": ["The free electrons' plasma energy is 6.95 eV (7.3 at 31° from a, 6.8 along b and 6.8 at 47° from c). With the transitions between bands, the lowest plasmon lies at 11.55 eV, where the mean ε₁ rises through zero and ε₂, with the free electrons' part, is 1.2.", "Up to 8 eV, the mean ε₂ of the transitions between bands has a local peak of 43 at 1.4 eV. It is already over 1 at 0.3 eV, the lowest energy that is looked at, so no onset is given. A clear window, in which it stays under 1 just above the plasmon, is looked for only where the plasmon lies under 5 eV.", "At 633 nm, depending on the polarisation, the reflectance runs from 69 to 74%, a contrast of 5 points.", "The absorption of a small sphere of it in water has no strong, clear peak between 0.5 and 5 eV, but rises to 156 μm² per μm³ by 5 eV. The sphere's plasmon needs ε₁ near −3.5 and a small ε₂.", "From 1.14 eV to 1.24 eV, ε₁ is negative for one polarisation and positive for another. But to count as hyperbolic it has to be larger in size than ε₂ in both, and no such range is 0.05 eV wide. Within that stretch it comes nearest at 1.20 eV, where ε is −16 + 39i at 15° from c and 1.7 + 49i at 30° from a.", "The remaining notes are on the crystal's structure and ground state.", "The crystal's relaxation began in space group P-1 with 7 atoms in the primitive cell, and ended within 0.03 Å of the higher symmetry of space group C2/m."]}, "run_times": {"this_property": ["r²SCAN single point with independent-particle optics (7 atoms, 576 k-points, 86 bands, k·p interpolation between the k-points): 96 s on 16 vCPUs (Intel Xeon)."]}}